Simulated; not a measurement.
{"formula": "Lu5GaS9", "space_group": "P-1", "property": "effective masses", "method": {"name": "r²SCAN without spin–orbit coupling or phonons, as the bare bands' conductivity masses, averaged over each edge's carriers at 300 K", "program": "The DFT code and BoltzTraP2 26.3.1", "known_error": "In our tests against HSE06 with spin–orbit coupling, r²SCAN's mean masses were 8% off for the electrons of 12 semiconductors and 13% off for the holes of nine, which were mostly too light."}, "notes": ["A carrier's mass is the harmonic mean over directions.", "The distance to the next band is the least at one k-point, among the states within 0.1 eV of the edge.", "Coordinates of k are in the reciprocal axes of the conventional cell.", "The remaining notes are on the crystal's structure and ground state.", "The gap in r²SCAN is typically 20 to 30% too narrow, by our tests."], "structure": {"cell": {"a": 7.745, "b": 10.045, "c": 10.147, "alpha": 106.29, "beta": 100.27, "gamma": 101.86}, "sites": [["Lu", "2i", 0.0358, 0.1891, 0.4565], ["Lu", "2i", 0.1375, 0.8537, 0.2227], ["Lu", "2i", 0.2486, 0.4896, 0.0101], ["Lu", "2i", 0.3097, 0.8218, 0.8782], ["Lu", "2i", 0.361, 0.1575, 0.7668], ["Ga", "2i", 0.3772, 0.5978, 0.4747], ["S", "2i", 0.0484, 0.6678, 0.9572], ["S", "2i", 0.0869, 0.9819, 0.8147], ["S", "2i", 0.1396, 0.3217, 0.7359], ["S", "2i", 0.1884, 0.6634, 0.6097], ["S", "2i", 0.2324, 0.0038, 0.4942], ["S", "2i", 0.3258, 0.3508, 0.3996], ["S", "2i", 0.3493, 0.6766, 0.2794], ["S", "2i", 0.418, 0.9923, 0.1545], ["S", "2i", 0.4801, 0.3338, 0.0393]], "relaxed_in": "r²SCAN", "starting_structure": "a measured one from the Crystallography Open Database"}, "values": {"electron_mass_mₑ": 0.59, "electron_masses_by_direction_mₑ": {"at 16° from a": 0.37, "at 3° from b": 0.61, "at 7° from the normal to the ab plane": 1.4}, "electron_density_of_states_mass_mₑ": 0.88, "effective_density_of_conduction_states_at_300_K_per_cm3": 2.1e+19, "conduction_bottom_at": "zone-boundary point k = (0, 0.5, −0.5)", "distance_to_the_next_conduction_band_eV": 0.06, "hole_mass_mₑ": 0.94, "hole_masses_by_direction_mₑ": {"at 9° from the normal to the ac plane": 0.48, "at 16° from [101]": 1.5, "at 3° from [10−1]": 2.2}, "hole_density_of_states_mass_mₑ": 1.1, "effective_density_of_valence_states_at_300_K_per_cm3": 2.7e+19, "valence_top_at": "Γ", "distance_to_the_next_valence_band_eV": 0.04}, "ground_state": {"method": "r²SCAN", "program": "dft", "energy_above_hull_meV_per_atom": 0, "magnetic_order": "none"}, "run_times": {"this_property": ["r²SCAN single point with band energies, 6 runs (30 atoms, 12 k-points): from 27 s (bands at 42 k-points) to 2.3 min (bands at 320 k-points) on 16 vCPUs, summing to 9.9 min.", "BoltzTraP2, band interpolation and Boltzmann transport (30 atoms, 8 bands, 767 irreducible k-points): 24 s on 4 vCPUs (Intel Xeon).", "Together these used 2.7 vCPU-hours."]}}